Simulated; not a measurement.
{"formula": "Na2FeTeO6", "space_group": "R3", "property": "orbital make-up of the electronic states", "method": {"name": "r²SCAN+U (U = 2.5 eV on Fe), with Löwdin's projections of the states", "program": "our DFT code", "known_error": "In our tests on eleven compounds of Cr to Ni, VASP's U, which acts on other orbitals than our DFT code's, gave the d states 1 to 9 points more of the valence edge, in one made the lowest empty state another band's, and moved the d states' centre up by up to 0.4 eV and the anion's p down by up to 0.6 in the five where those were compared, while another choice of orbitals often changes a share by 10 to 60% of itself."}, "notes": ["Our DFT code projects the states on free atoms' orbitals, made orthogonal by Löwdin's method, and our own script averages over energy, so counts and shares are approximate.", "A shell's centre is the mean energy of the middle 80% of its filled states, over all its element's atoms, and its marks are the means around their 10% and 90% points. Its count includes its share of the bonds, so a formally empty shell has one too.", "What a shell has below the lowest energy that is counted, as in the 2s bands of N, O and F, is left out, so its count can be short.", "Energies are from the valence-band top, and states are counted down to −12 eV, or −17 for Te 5s. A shell may have gaps between its marks, so its centre is a mean and needn't be a level. Weight in a distant band can pull a mark far out, and the centre too.", "The U lowers the filled states of the shell that it acts on and raises the empty ones, so these figures depend on its size.", "The shares of the highest filled and the lowest empty state are means over any states that are degenerate with them. Those within 0.3 eV can differ, since a flatter band nearby can outweigh that state.", "The rest of the states lies in shells that aren't named, such as most elements' outer s, or in no orbital, as between the atoms. Most metals' empty p shells aren't projected on, so their neighbours' counts and shares take in part of that weight.", "These states are calculated without spin–orbit coupling, which would split Te 5p.", "The remaining notes are on the crystal's structure and ground state.", "In our tests on oxides, the gap in r²SCAN with a U missed measured ones by 0.5 eV on average, and was about as often too wide as too narrow.", "r²SCAN+U can choose the wrong magnetic order, or give one to a crystal that really has none."], "caution": "The crystal's structure or ground state is in some doubt; see the notes after the results.", "values": {"filled_shells": {"Fe 3d": {"electrons_per_atom": 5.6, "centre_eV": -5.79, "lower_mark_eV": -7.1, "upper_mark_eV": -2.2}, "Te 5s": {"electrons_per_atom": 0.7, "centre_eV": -9.56, "lower_mark_eV": -9.8, "upper_mark_eV": -8.6}, "Te 5p": {"electrons_per_atom": 1.2, "centre_eV": -5.46, "lower_mark_eV": -6.8, "upper_mark_eV": -3.8}, "O 2p": {"electrons_per_atom": 5.0, "centre_eV": -2.76, "lower_mark_eV": -5.9, "upper_mark_eV": -1.2}}, "shares_within_0.3_eV_of_the_valence_band_top_percent": {"O 2p": 82, "Fe 3d": 15, "the rest": 2}, "shares_within_0.3_eV_of_the_conduction_band_bottom_percent": {"O 2p": 71, "Fe 3d": 25, "Te 5p": 1, "the rest": 4}, "shares_of_the_highest_filled_state_percent": {"O 2p": 82, "Fe 3d": 16, "the rest": 2}, "shares_of_the_lowest_empty_state_percent": {"O 2p": 69, "Fe 3d": 24, "Te 5p": 2, "the rest": 5}, "other_spins_edge_below_the_valence_band_top_eV": 0.94, "other_spins_edge_above_the_conduction_band_bottom_eV": 1.27, "top_and_bottom_have_opposite_spins": false}, "structure": {"cell": {"a": 5.182, "c": 15.808}, "sites": [["Na", "3a", 0, 0, 0], ["Na", "3a", 0, 0, 0.2803], ["Fe", "3a", 0, 0, 0.4772], ["Te", "3a", 0, 0, 0.8002], ["O", "9b", 0.0041, 0.3894, 0.0683], ["O", "9b", 0.0573, 0.712, 0.5402]], "relaxed_in": "r²SCAN+U (U = 2.5 eV on Fe)", "starting_structure": "a calculated one, made by putting other elements into a structure from the Materials Project or the Crystallography Open Database and relaxing it with the learned potential PET-OMat"}, "ground_state": {"method": "r²SCAN+U", "program": "our DFT code", "energy_above_hull_meV_per_atom": 16, "magnetic_order": "ferromagnetic", "kind_of_order_is_decided_in_this_method": false}, "notes_on_the_results": {"notes": ["The remaining notes are on the crystal's structure and ground state.", "The magnetic order is undecided, since the lowest states are too close to rank with confidence.", "A distortion to a lower symmetry strains the crystal by up to 2.5% and shifts atoms by up to 0.08 Å, which is averaged out in the structure that is given.", "The electrons with a U may settle in several states, and this is the lowest that a search found in this cell."]}, "run_times": {"this_property": ["Our DFT code, r²SCAN+U single point with density of states (10 atoms, 336 k-points, 2,002-point k-mesh for the density of states, spin-polarised): 90 s on 16 vCPUs (AMD EPYC)."]}}